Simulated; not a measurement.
{"formula": "Ti4ZnGa5", "space_group": "P4/m", "property": "orbital make-up of the electronic states", "method": {"name": "r²SCAN, with Löwdin's projections of the states", "program": "our DFT code", "known_error": "In our tests on 61 crystals, our DFT code and VASP agreed within 0.05 eV on a centre and 1 point on a share nine times in ten, but another choice of orbitals often changes a share by 10 to 60% of itself, and typically moves a centre by 0.1 eV, or by 0.3 for an early metal's d and 0.7 for a metal's p."}, "notes": ["Our DFT code projects the states on free atoms' orbitals, made orthogonal by Löwdin's method, and our own script averages over energy, so counts and shares are approximate.", "A shell's centre is the mean energy of the middle 80% of its filled states, over all its element's atoms, and its marks are the means around their 10% and 90% points. Its count includes its share of the bonds, so a formally empty shell has one too.", "In our tests against measurement (in arXiv:1505.05245 and arXiv:2007.11150), r²SCAN put the d states of Zn and Cd 1.6 to 3.2 eV too high.", "Energies are from the Fermi level, and states are counted down to −17 eV. A shell may have gaps between its marks, so its centre is a mean and needn't be a level. Weight in a distant band can pull a mark far out, and the centre too.", "Densities of states are of both spins, and are converged to about 5%, except beside narrow peaks and in dips. Those at the Fermi level are averaged over about 0.1 eV, so beside a steep edge they take in its tail.", "The rest of the states lies in shells that aren't named, such as most elements' outer s, or in no orbital, as between the atoms. Most metals' empty p shells aren't projected on, so their neighbours' counts and shares take in part of that weight."], "values": {"filled_shells": {"Ti 3d": {"electrons_per_atom": 3.0, "centre_eV": -1.49, "lower_mark_eV": -4.7, "upper_mark_eV": -0.3}, "Zn 3d": {"electrons_per_atom": 9.9, "centre_eV": -7.38, "lower_mark_eV": -7.6, "upper_mark_eV": -7.1}, "Ga 4s": {"electrons_per_atom": 1.1, "centre_eV": -6.64, "lower_mark_eV": -9.8, "upper_mark_eV": -2.6}, "Ga 4p": {"electrons_per_atom": 2.3, "centre_eV": -3.45, "lower_mark_eV": -8.1, "upper_mark_eV": -0.9}}, "states_at_the_fermi_level_per_eV_per_atom": 0.53, "mean_states_per_eV_per_atom_in_ranges_from_the_fermi_level": {"−1.5 to 0 eV": 0.67, "−0.3 to 0 eV": 0.55, "0 to 0.3 eV": 0.54, "0 to 1.5 eV": 0.55}, "shares_at_the_fermi_level_percent": {"Ti 3d": 77, "Ga 4p": 16, "Ga 4s": 2, "the rest": 5}, "states_at_the_fermi_level_per_eV_per_atom_of_its_element": {"Ti 3d": 1.01, "Zn 3d": 0.014, "Ga 4s": 0.018, "Ga 4p": 0.17}}, "structure": {"cell": {"a": 6.238, "c": 3.966}, "sites": [["Ti", "4j", 0.1258, 0.304, 0], ["Zn", "1b", 0, 0, 0.5], ["Ga", "1c", 0.5, 0.5, 0], ["Ga", "4k", 0.1818, 0.6079, 0.5]], "relaxed_in": "r²SCAN", "starting_structure": "a calculated one, made by putting other elements into a structure from the Materials Project or the Crystallography Open Database and relaxing it with the learned potential PET-OMat"}, "ground_state": {"method": "r²SCAN", "program": "our DFT code", "energy_above_hull_meV_per_atom": 24, "magnetic_order": "none"}, "notes_on_the_results": {"notes": ["Within 1.5 eV of the Fermi level the density of states, per eV and atom and averaged over about 0.1 eV, is highest (0.88) at the upper end of that range. Within 1.5 eV of the Fermi level it is lowest (0.36) at +0.45 eV."]}, "run_times": {"this_property": ["Our DFT code, r²SCAN single point with density of states (10 atoms, 324 k-points, 2,057-point k-mesh for the density of states): 20 s on 16 vCPUs (AMD EPYC)."]}}